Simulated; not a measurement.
{"formula": "VTeSe4", "space_group": "C2/m", "property": "magnetic moments under pressure", "method": {"name": "r²SCAN+rVV10, from cells of slightly less and more volume with the shape and atoms relaxed, at 0 K", "program": "dft", "known_error": "In our tests of r²SCAN on three strongly magnetic metals, the net moment's fall with pressure was within 12% of the measured one in two of them, but three times too small in YFe₂, and in 29 crystals whose d ln m/d ln V was 1 or more, another meta-GGA found no magnetic order in half, and typically differed by a factor of two in the rest."}, "notes": ["Its molecules, chains or layers are only weakly bound to one another, so the modulus, and any slope per GPa, is rough.", "The values leave out spin–orbit coupling.", "The remaining notes are on the crystal's structure and ground state.", "Without a U, r²SCAN+rVV10 can turn an insulating sulfide or selenide with moments into a metal, as r²SCAN did GaV₄S₈ in our tests, though most such metals had no gap in HSE06 either.", "r²SCAN+rVV10 can give a metal moments that are too large, or that the real one lacks, and can choose the wrong order."], "caution": "The crystal's structure or ground state is in some doubt; see the notes after the results.", "values": {"log_moment_slope_with_log_volume": 0.23, "hydrostatic_bulk_modulus_GPa": 27.2}, "structure": {"cell": {"a": 12.303, "b": 3.661, "c": 6.659, "beta": 99.14}, "sites": [["V", "2a", 0, 0, 0], ["Te", "2d", 0, 0.5, 0.5], ["Se", "4i", 0.1282, 0, 0.3407], ["Se", "4i", 0.3807, 0, 0.1174]], "relaxed_in": "r²SCAN+rVV10", "starting_structure": "a calculated one from the Open Quantum Materials Database"}, "ground_state": {"method": "r²SCAN+rVV10", "program": "dft", "energy_above_hull_meV_per_atom": 28, "magnetic_order": "ferromagnetic", "kind_of_order_is_decided_in_this_method": false}, "notes_on_the_results": {"notes": ["With 2% less and more volume (steps of 0.02 in ln V), and the shape and atoms relaxed, in the same magnetic order, the pressure changes by +0.60 and −0.49 GPa, which is a bulk modulus of 27.2 GPa. Each 1% of volume changes a by 0.74%, b by 0.16% and c by 0.09%, and the angles too.", "The integral of the spin density's size, which is 0.43 μB per atom, changes by −0.52% when squeezed and by +0.40% when stretched, so d ln m/d ln V is 0.23. The net moment changes by +0.012 and −0.008 μB per formula unit.", "The remaining notes are on the crystal's structure and ground state.", "The crystal's relaxation began in space group P-1 with 6 atoms in the primitive cell, and ended within 0.03 Å of the higher symmetry of space group C2/m.", "The magnetic order is undecided, since the lowest states are too close to rank with confidence."]}, "run_times": {"this_property": ["r²SCAN+rVV10 relaxation in a fixed cell, 11 runs (6 atoms, 616 k-points, spin-polarised): from 36 s (1 step) to 2.2 min (4 steps) on 16 vCPUs (Intel Xeon), summing to 14 min."]}}